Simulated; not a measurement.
{"formula": "Ta6O", "space_group": "C2/m", "property": "electric field gradients and quadrupole couplings", "method": {"name": "r²SCAN", "program": "dft", "known_error": "In our tests on 74 crystals, 83 quadrupole couplings of various elements lay typically 10% from the measured ones, and within 25% four times in five, though small ones can be far off."}, "notes": ["The gradients are for atoms at rest. Vzz is the tensor's principal value of largest size. A coupling is the size of eQVzz/h, for the isotope's tabulated quadrupole moment Q (Stone, IAEA, INDC(NDS)-0833, 2021). A site's number counts its element's sites in the structure's order.", "Spin–orbit coupling is left out, which can move the gradients at and beside Ta. In our tests it moved some heavy elements' by next to nothing, and Bi's in Bi₂Se₃ by over half."], "caution": "Some of these results are doubtful; see the notes after them.", "structure": {"cell": {"a": 4.874, "b": 9.649, "c": 4.868, "beta": 95.71}, "sites": [["Ta", "4i", 0.2868, 0, 0.7178], ["Ta", "8j", 0.24, 0.1671, 0.2447], ["O", "2a", 0, 0, 0]], "relaxed_in": "r²SCAN", "starting_structure": "a calculated one from the Materials Project"}, "values": {"sites": {"Ta1": {"Vzz_1e21_V_per_m2": -10.5, "asymmetry": 0.01, "isotope": "181Ta", "quadrupole_coupling_size_MHz": 802, "highest_NQR_line_MHz": 172}, "Ta2": {"Vzz_1e21_V_per_m2": 12.8, "asymmetry": 0.93, "isotope": "181Ta", "quadrupole_coupling_size_MHz": 981, "highest_NQR_line_MHz": 191}, "O": {"Vzz_1e21_V_per_m2": -2.68, "asymmetry": 0.45, "Vzz_axis": "towards a neighbouring Ta", "isotope": "17O", "quadrupole_coupling_size_MHz": 1.66, "highest_NQR_line_MHz": 0.481}}}, "ground_state": {"method": "r²SCAN", "program": "dft", "energy_above_hull_meV_per_atom": 9, "magnetic_order": "none"}, "notes_on_the_results": {"notes": ["By Löwdin's projections, O's p orbital along the axis of Vzz holds 1.65 electrons, and the two across it 1.61 each on average. These counts move charge from anions to cations, so they compare only between sites with like neighbours, and to about 0.03 electron. In our tests an imbalance of under 0.2 electron followed the gradient poorly.", "At Ta1 and Ta2, a coarser mesh of k-points may change the gradient by up to a quarter, or by 0.04 × 10²¹ V/m² where it is small.", "Where the asymmetry is near 1, Vzz's sign and axis say little."]}, "run_times": {"this_property": ["r²SCAN single point with electric field gradients, 2 runs (7 atoms): 12 s (1,600 k-points) and 21 s (3,744 k-points) on 16 vCPUs (AMD EPYC).", "r²SCAN single point (7 atoms, 750 k-points): 27 s on 4 vCPUs (AMD EPYC).", "Together these used 11 vCPU-minutes."]}}